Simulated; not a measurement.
{"material": "amorphous Sb₂₅Se₅₄Te₂₁", "nominal_atomic_percent": {"Sb": 25.0, "Se": 54.0, "Te": 21.0}, "how_its_cells_were_made": "A learned potential (a NEP) cooled 6 melts of about 100 atoms (starting temperature 1200 K) at 0.7 K/ps, under 0.3 GPa, and another, PET-MAD, annealed them. VASP, in r²SCAN+rVV10 without spin, then relaxed each glass's atoms and volume at 0 K. The melts were cooled under a load, which was chosen to bring six trial glasses near their measured densities. So fast a quench leaves more disorder than a real glass has, and the composition may really crystallise or unmix.", "cell": "Number 6 of 6. One cell's values scatter about the glass's.", "atoms_in_the_cell": {"Sb": 26, "Se": 56, "Te": 22}, "structure": {"method": "A learned potential's quench, last relaxed in r²SCAN+rVV10 by our DFT code.", "cubic_cell_side_angstrom": 14.831, "positions_angstrom": {"Sb": [[10.0, 4.92, 9.71], [1.1, 3.61, 14.54], [0.32, 7.32, 13.76], [5.23, 4.21, 14.64], [7.5, 2.37, 11.76], [11.96, 3.04, 1.34], [4.93, 3.4, 8.49], [5.83, 11.47, 1.43], [14.58, 10.97, 13.34], [5.52, 14.31, 9.18], [4.4, 7.32, 7.8], [3.49, 1.41, 12.58], [13.52, 4.61, 10.48], [12.75, 13.94, 2.16], [9.88, 0.44, 14.17], [2.64, 13.44, 1.0], [5.81, 10.17, 10.55], [14.18, 0.39, 13.3], [9.29, 11.82, 4.32], [2.02, 0.71, 7.15], [1.39, 4.41, 6.78], [8.59, 9.15, 6.97], [4.99, 8.18, 0.0], [1.92, 9.03, 10.59], [11.34, 11.51, 8.4], [3.46, 11.49, 7.6]], "Se": [[11.85, 12.25, 5.05], [3.45, 1.84, 0.4], [10.56, 1.06, 2.19], [6.56, 10.11, 14.08], [4.59, 6.51, 5.25], [11.53, 2.42, 13.67], [13.76, 5.02, 13.9], [8.82, 4.59, 11.98], [3.27, 11.72, 10.18], [2.57, 14.3, 3.93], [6.72, 6.38, 14.25], [6.11, 11.39, 4.74], [14.2, 7.76, 7.96], [10.74, 11.6, 11.06], [14.8, 11.98, 2.18], [1.0, 6.62, 11.39], [0.21, 13.39, 7.76], [14.66, 0.93, 1.4], [11.77, 6.43, 10.91], [0.35, 2.43, 8.11], [3.69, 2.88, 6.18], [11.96, 10.01, 1.91], [2.3, 9.29, 7.09], [11.64, 2.89, 9.77], [5.95, 8.41, 2.49], [5.9, 14.32, 11.74], [3.26, 10.93, 1.56], [2.59, 5.63, 8.73], [13.43, 0.03, 10.82], [2.91, 5.55, 14.69], [14.24, 11.1, 10.74], [13.1, 8.77, 12.95], [10.39, 2.76, 6.37], [3.2, 0.68, 9.49], [0.04, 4.37, 2.58], [7.67, 2.09, 14.35], [0.68, 6.95, 5.02], [6.84, 1.55, 8.24], [6.48, 5.38, 7.91], [4.97, 3.57, 11.98], [4.37, 8.0, 10.88], [7.92, 8.52, 10.14], [12.46, 13.45, 14.33], [8.88, 11.66, 7.65], [13.69, 5.44, 7.87], [1.38, 2.81, 12.02], [9.48, 12.08, 1.74], [9.79, 0.33, 11.45], [1.51, 13.62, 13.21], [10.67, 6.06, 3.86], [11.19, 14.23, 8.48], [5.17, 13.73, 0.26], [5.79, 10.36, 7.97], [2.11, 9.78, 13.1], [10.76, 8.47, 8.24], [9.71, 9.29, 4.57]], "Te": [[9.76, 5.07, 1.63], [5.8, 3.96, 2.88], [9.61, 9.4, 11.8], [13.19, 7.76, 1.97], [7.72, 0.12, 3.65], [0.91, 12.46, 4.52], [8.25, 13.09, 11.43], [8.49, 5.91, 5.3], [13.55, 0.66, 5.07], [12.45, 3.3, 4.94], [8.29, 3.2, 4.8], [2.04, 5.79, 3.2], [10.98, 6.92, 14.69], [5.41, 1.3, 2.45], [5.9, 13.75, 5.38], [10.97, 14.53, 5.97], [12.47, 8.64, 6.28], [9.76, 9.45, 0.69], [1.12, 1.87, 3.45], [0.08, 9.16, 3.81], [0.66, 13.34, 10.26], [3.91, 8.64, 4.03]]}}, "density": {"method": "The volume that VASP's r²SCAN+rVV10 gave after the learned potential's quench.", "known_error": "It was about 4% under the measured density in 32 chalcogenide glasses and films.", "g_per_cm3": 5.29}, "thermal_conductivity": {"method": "Calculated by the harmonic theory of Allen and Feldman, in r²SCAN+rVV10 without spin, by our plane-wave PAW DFT code. That relaxed the cell's atoms again at its volume, to 0.003 eV/Å, and found its force constants by perturbation theory, at 300 eV and Γ. They were interpolated to 4×4×4 wavevectors. The long-ranged forces of the Born charges are left out in this cell, where the filled and empty levels at that k-point, which may be a defect's, lie within 0.5 eV, and the levels there are smeared by 0.05 eV. A mode's diffusivity sums its couplings to the others by the heat flux, and we gave that sum's delta function a Gaussian's standard deviation of 0.29 meV, which is four spacings of the lower half of the modes. The modes have Bose–Einstein statistics, and the structure is frozen at every temperature. Anharmonicity, the long free paths of sound waves, any electrons' heat and a film's interfaces are left out.", "known_error": "It usually reads low, and it failed its check on changes. For about 35 chalcogenide glasses and films at room temperature, it gave a median of about 0.75 of the measured value, and 0.6 to 1.15 for eight in ten. Most bulk selenides read about 0.7, as did Ge₂Sb₂Te₅, the best-measured film, while one laboratory's films and two Te-rich glasses mostly read high. It followed the changes among bulk Ge–Ga–Se glasses, but among like tellurides it did worse than assuming none. Other temperatures are unchecked, and many such glasses soften or crystallise below 600 K.", "cautions": ["Some of these results are doubtful; see the notes after them."], "at_300_k_w_per_m_k": 0.159, "along_x_y_and_z_at_300_k_w_per_m_k": [0.15, 0.179, 0.149], "by_temperature_w_per_m_k": {"100 K": 0.147, "150 K": 0.154, "200 K": 0.157, "250 K": 0.159, "300 K": 0.159, "400 K": 0.16, "500 K": 0.161, "600 K": 0.161}, "notes_on_the_results": {"cautions": ["In this cell, some interpolated modes away from Γ are imaginary, and are left out."]}}, "run_times": ["r²SCAN+rVV10 relaxation, perturbation theory and Allen–Feldman sums in our DFT code (104 atoms): 3,075 s on 16 vCPUs (AMD EPYC)."]}